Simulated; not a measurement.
{"formula": "Ca2YSbO6", "space_group": "Pc", "property": "spin–orbit splittings at the band edges", "method": {"name": "r²SCAN with spin–orbit coupling", "program": "dft", "known_error": "In our tests on 11 semiconductors with no atom heavier than tellurium, r²SCAN's split-off energies were typically 5% under the measured ones (in Carrier and Wei, arXiv:cond-mat/0403409), while its gaps are usually too narrow, and its spin splittings have had only one test against measurement (Sakano et al., arXiv:1205.3005)."}, "notes": ["The bands, and so the gap, were made self-consistent with spin–orbit coupling, with no atom moved.", "Coordinates of k are in the reciprocal axes of the conventional cell.", "The remaining notes are on the crystal's structure and ground state.", "The gap in r²SCAN is typically 20 to 30% too narrow, by our tests."], "structure": {"cell": {"a": 5.541, "b": 5.836, "c": 9.735, "beta": 124.14}, "sites": [["Ca", "2a", 0, 0.198, 0], ["Ca", "2a", 0.2304, 0.245, 0.7466], ["Y", "2a", 0.4531, 0.3133, 0.4886], ["Sb", "2a", 0.7325, 0.2456, 0.2478], ["O", "2a", 0.0873, 0.0751, 0.3083], ["O", "2a", 0.393, 0.4288, 0.1975], ["O", "2a", 0.5012, 0.046, 0.6716], ["O", "2a", 0.6217, 0.318, 0.0194], ["O", "2a", 0.8208, 0.1857, 0.4749], ["O", "2a", 0.9948, 0.4793, 0.8285]], "relaxed_in": "r²SCAN", "starting_structure": "a guess, made by putting other elements into another crystal's structure, and relaxing or resizing it with learned potentials"}, "values": {"r²SCAN_gap_without_the_coupling_eV": 4.73, "r²SCAN_gap_with_the_coupling_eV": 4.73, "valence_top_at": "zone-boundary point k = (0.5, 0, 0)", "conduction_bottom_at": "Γ", "valence_spin_splitting_meV": 0, "valence_spin_splitting_coefficient_α_eV_Å": "under 0.05", "conduction_spin_splitting_meV": 0, "conduction_spin_splitting_coefficient_α_eV_Å": "under 0.05"}, "ground_state": {"method": "r²SCAN", "program": "dft", "energy_above_hull_meV_per_atom": 13, "magnetic_order": "none"}, "notes_on_the_results": {"notes": ["Without the coupling, neither edge is a threefold level that lies clear of the other bands, so no split-off energy is given.", "Spins at the valence edge: the band's two branches lie within 1 meV of each other. Near the zone-boundary point k = (0.5, 0, 0) they have no splitting that is linear in k, or one with a coefficient under 0.05 eV Å.", "Spins at the conduction edge: the band's two branches lie within 1 meV of each other. Near Γ they have no splitting that is linear in k, or one with a coefficient under 0.05 eV Å.", "The remaining notes are on the crystal's structure and ground state.", "The crystal lies 13 meV per atom above another structure of this formula, one from our own calculations in space group P2_1/c."]}, "run_times": {"this_property": ["r²SCAN+SOC single point with band energies (20 atoms, 36 k-points, with a search for the band edges over many further k-points): 66 s on 16 vCPUs (AMD EPYC)."]}}